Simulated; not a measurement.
{"material": "amorphous Hf₄₆La₃₉Ta₁₅ oxide", "nominal_atomic_percent": {"Hf": 15.97, "La": 13.54, "O": 65.28, "Ta": 5.21}, "how_its_cells_were_made": "The learned potential PET-MAD-S 1.6 cooled 6 melts of about 99 atoms (starting temperature 4000 to 4500 K) at 88 to 99 K/ps, with its pressure corrected to DFT's, to 45% of their starting temperature, and then to 300 K in a few ps. VASP, in r²SCAN+rVV10 without spin, then relaxed each glass's atoms and volume at 0 K. Springs kept the hot anions from pairing. So fast a quench leaves more disorder than a real glass has, and the composition may really crystallise or unmix.", "cell": "Number 6 of 6. One cell's values scatter about the glass's.", "atoms_in_the_cell": {"Hf": 16, "La": 15, "O": 67, "Ta": 5}, "structure": {"method": "A learned potential's quench, last relaxed in r²SCAN+rVV10 by our DFT code.", "cubic_cell_side_angstrom": 11.503, "positions_angstrom": {"Hf": [[7.43, 0.48, 8.48], [1.09, 7.62, 5.25], [0.24, 5.38, 10.81], [2.93, 10.4, 0.27], [0.87, 2.74, 7.04], [0.93, 10.46, 2.84], [8.6, 9.07, 2.7], [1.85, 2.66, 11.4], [2.99, 4.87, 9.03], [6.88, 8.87, 6.48], [10.17, 2.88, 9.44], [8.84, 9.89, 10.8], [7.42, 5.97, 4.48], [11.21, 8.26, 0.72], [5.35, 1.82, 10.51], [4.26, 4.65, 0.58]], "La": [[0.48, 11.47, 9.63], [4.35, 2.42, 6.54], [10.29, 4.95, 3.1], [8.82, 2.7, 5.88], [9.7, 1.55, 1.28], [5.2, 7.85, 10.02], [3.72, 1.37, 2.9], [2.39, 10.74, 6.1], [8.33, 6.16, 0.03], [4.57, 7.96, 2.83], [1.41, 7.99, 8.8], [4.39, 6.86, 6.39], [6.26, 10.73, 1.02], [2.41, 4.72, 3.56], [9.49, 5.85, 7.54]], "O": [[4.4, 9.06, 0.45], [0.59, 2.29, 9.12], [9.75, 7.87, 9.0], [5.69, 0.18, 3.09], [11.24, 7.58, 6.82], [5.56, 8.45, 7.85], [4.9, 4.65, 7.74], [7.09, 9.0, 10.63], [8.65, 10.69, 1.15], [1.63, 0.7, 0.15], [10.72, 9.12, 2.58], [3.38, 6.78, 8.63], [6.91, 10.87, 6.87], [7.66, 4.2, 7.59], [2.22, 1.22, 7.17], [6.78, 3.36, 10.26], [1.66, 0.63, 4.12], [3.88, 3.13, 4.4], [10.68, 6.17, 0.93], [9.14, 8.26, 0.6], [4.77, 5.33, 10.24], [5.51, 6.39, 4.22], [0.54, 3.23, 2.66], [1.32, 9.42, 1.12], [2.39, 9.97, 9.89], [8.57, 7.04, 3.28], [4.37, 0.41, 0.1], [7.17, 4.07, 3.63], [10.87, 9.65, 10.75], [7.46, 1.73, 1.69], [11.11, 0.46, 2.72], [11.45, 3.37, 11.35], [8.79, 1.83, 8.22], [8.95, 8.95, 6.29], [3.66, 6.0, 1.83], [5.55, 9.24, 5.07], [5.67, 1.57, 8.5], [6.7, 8.71, 2.15], [6.78, 1.54, 5.42], [8.99, 10.47, 8.73], [1.01, 3.39, 5.11], [2.88, 6.86, 4.61], [2.44, 8.39, 6.65], [7.85, 10.34, 4.13], [2.23, 4.77, 11.02], [2.99, 10.65, 2.41], [3.57, 2.82, 10.15], [7.19, 6.84, 6.28], [11.05, 1.49, 5.89], [0.41, 6.2, 4.02], [1.1, 9.43, 4.52], [10.56, 3.68, 7.54], [9.12, 5.03, 5.28], [2.49, 3.92, 7.33], [9.83, 4.89, 9.93], [0.24, 10.1, 7.7], [9.81, 2.55, 3.73], [4.41, 0.25, 5.4], [6.98, 0.34, 10.43], [6.29, 5.25, 1.07], [2.9, 3.23, 1.47], [0.96, 5.55, 8.92], [8.74, 4.05, 1.23], [10.0, 1.12, 10.51], [0.95, 7.28, 10.98], [7.18, 6.24, 9.4], [5.33, 2.89, 0.96]], "Ta": [[10.07, 9.16, 7.7], [6.43, 4.61, 8.9], [6.26, 11.34, 4.84], [0.14, 1.94, 4.06], [7.02, 3.55, 1.84]]}}, "density": {"method": "The volume that VASP's r²SCAN+rVV10 gave after the learned potential's quench.", "known_error": "It was 4% from the measured density (root mean square) in 45 oxide glasses and dense films.", "g_per_cm3": 7.54}, "thermal_conductivity": {"method": "Calculated by the harmonic theory of Allen and Feldman, in r²SCAN+rVV10 without spin, by our plane-wave PAW DFT code. That relaxed the cell's atoms again at its volume, to 0.003 eV/Å, and found its force constants by perturbation theory, at 500 eV and Γ. They were interpolated to 4×4×4 wavevectors, with the long-ranged forces of the Born charges. A mode's diffusivity sums its couplings to the others by the heat flux, and we gave that sum's delta function a Gaussian's standard deviation of 0.94 meV, which is four spacings of the lower half of the modes. The modes have Bose–Einstein statistics, and the structure is frozen at every temperature. Anharmonicity, the long free paths of sound waves, any electrons' heat and a film's interfaces are left out.", "known_error": "It usually reads low, and it failed its check on films. For about 55 bulk oxide glasses at room temperature, it gave a median 0.8 of the measured value, and 0.65 to 1.1 for eight in ten. About a quarter of those were measured as diffusivities, which we multiplied by our own heat capacities. For 19 oxide and nitride films the median was 0.8 too, but that range was 0.5 to 1.6, and it predicted the changes between one laboratory's films no better than assuming none. In–Zn and In–Ga–Zn oxides read 0.45 to 0.75, and no oxide of Hf or Zr could be checked. Other temperatures are nearly unchecked, and the cold values can be much lower still, as Si₃N₄'s was at 100 K.", "at_300_k_w_per_m_k": 0.713, "along_x_y_and_z_at_300_k_w_per_m_k": [0.701, 0.751, 0.687], "by_temperature_w_per_m_k": {"100 K": 0.383, "150 K": 0.508, "200 K": 0.6, "250 K": 0.666, "300 K": 0.713, "400 K": 0.77, "500 K": 0.802, "600 K": 0.821}}, "dielectric_response": {"method": "Perturbation theory in r²SCAN+rVV10 by our DFT code, on a shifted 2×2×2 mesh, with the ions' part from the harmonic modes at Γ. One soft mode can dominate that part in a cell.", "known_error": "These weren't themselves checked against measurements. In 356 oxide cells both constants were a median 2% above those of a method in VASP, whose static constant erred by about 25% against measured oxides. That one was 1.6 to 1.8 times too high for five of nine films with much La or Zr, and only 0.4 to 0.6 of the four highest measured constants, those of Nb₂O₅, SrTa₂O₆, LaLuO₃ and a bismuth borate.", "electronic_dielectric_constant": 4.09, "static_dielectric_constant": 20.5, "mean_born_charges_e": {"Hf": 4.73, "La": 4.2, "O": -2.46, "Ta": 5.15}}, "run_times": ["r²SCAN+rVV10 relaxation, perturbation theory with a field and Allen–Feldman sums in our DFT code (103 atoms): 1,200 s on 16 vCPUs (AMD EPYC)."]}